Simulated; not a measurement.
{"formula": "BaMnO3", "space_group": "P6_3mc", "property": "relaxed structure and ground state", "method": {"name": "vdW-DF2", "program": "VASP 6.6.1", "in_general": "The crystal is relaxed with density functional theory in VASP, a plane-wave PAW code, using vdW-DF2, a nonlocal van der Waals functional, with spin. DFT starts from a learned potential's guess (PET-MAD or PET-OMat) where that lies near the starting structure, and from the starting structure too where the guess goes far. A few collinear magnetic orders are tried wherever a moment survives, and the relaxation keeps the starting symmetry unless such an order lowers it. All this is at 0 K, for perfectly ordered crystals, without zero-point energy, spin–orbit coupling or a Hubbard U. VASP gives the energies, forces and stresses, and our own optimiser moves the atoms and the cell, with the stress corrected for the finite cutoff.", "caveats": ["This functional's exchange is a GGA's, which makes a magnetic insulator's gap far too narrow, or closes it. In our test rev-vdW-DF2 gave NiCl₂ 1.0 eV, where HSE06 gave 4.2."]}, "notes": ["This functional's exchange is a GGA's, which makes a magnetic insulator's gap far too narrow, or closes it. In our test rev-vdW-DF2 gave NiCl₂ 1.0 eV, where HSE06 gave 4.2."], "caution": "Some of these results are doubtful; see the notes after them.", "values": {"volume_Å3_per_atom": 14.57, "density_g_per_cm3": 5.48, "formation_energy_eV_per_atom": -2.634, "band_gap_eV": 1.93, "least_direct_gap_eV": 1.98, "magnetic_order": "antiferromagnetic", "net_spin_moment_μB_per_formula_unit": 0.0, "largest_atomic_spin_moment_μB": 2.26}, "structure": {"cell": {"a": 5.854, "c": 4.91}, "sites": [["Ba", "2b", "1/3", "2/3", 0], ["Mn", "2a", 0, 0, 0.2468], ["O", "6c", 0.1487, 0.8513, 0.4967]], "relaxed_in": "vdW-DF2", "starting_structure": "a calculated one from the Materials Project", "before_relaxation": {"space_group": "P6_3mc", "cell": {"a": 5.721, "c": 4.882}, "sites": [["Ba", "2b", "1/3", "2/3", 0], ["Mn", "2a", 0, 0, 0.2344], ["O", "6c", 0.1477, 0.8523, 0.4842]]}}, "measured": ["Measured at an unlisted temperature, in space group P6_3/mmc: a = 5.699 Å and c = 4.815 Å (Cussen and Battle, Chemistry of Materials 12, 831, 2000; COD 4002228). The relaxed volume is 7.6% larger. The relaxed crystal is less symmetric than the measured one: its cell's shape differs by strains of up to 0.5%, and its atoms are displaced by up to 0.01 Å."], "notes_on_the_results": {"notes": ["Relaxed BaMnO₃: space group P6_3mc, which is within 0.1 Å of space group P6_3/mmc, 10 atoms in the primitive cell, 14.57 Å³ per atom, 5.48 g/cm³", "Neighbours: Ba has 12 O (6 at 2.93, 3 at 3.07 and 3 at 3.10 Å) [BaO₁₂ anticuboctahedron]. Mn has 6 O at 1.94 Å and 2 Mn at 2.46 Å [MnO₆ octahedron, angles 84 to 96°]. O has 2 Mn at 1.94 Å (78° apart) and 4 Ba (2 at 2.93, 1 at 3.07 and 1 at 3.10 Å). The shortest Ba–Mn distance is 3.59 Å.", "DFT ends in this structure both from the starting structure and from a learned potential's guess.", "Formation energy: −2.634 eV per atom, from bcc Ba (space group Im-3m), antiferromagnetic γ-Mn (space group I4/mmm, not its usual form) and O₂ molecules.", "Magnetism: antiferromagnetic, with no net moment. Spins are opposed in all of the Mn–Mn pairs at 2.46 Å. The spins form alternating (001) layers, 2.5 Å apart. The moments within atomic spheres, whose radii are about 0.4 of each atom's shortest bond and so grow with it, are Mn ±2.26 μB.", "This is the lowest state found from 18 collinear starts. On one structure close to the final one, rougher runs with fewer k-points give the states these energies in meV per Mn, by the share of Mn–Mn pairs that are opposed: all at 2.46 Å and 2/3 at 5.85 Å, −218; this order (all at 2.46 Å and none at 5.85 Å), −218; half at 2.46 Å and 2/3 at 5.85 Å, −120; half at 2.46 Å and none at 5.85 Å, −119; parallel, 0. With each relaxed and with the full k-points, this state lies 197 meV per Mn below parallel spins. The order that is lowest in the list has no final run to set against this one, so the pattern of the opposed spins is in doubt. The list leaves out further states, from −2.1 up.", "Band gap (vdW-DF2): 1.93 eV, indirect, from L to M. The least direct gap is 1.98 eV, at L."], "on_the_method": {"caveats": ["The order that is lowest in the list has no final run to set against this one, so the pattern of the opposed spins is in doubt."]}}, "run_times": {"this_calculation": ["The learned potential PET-OMat, first guess at the structure, which DFT may not use (10 atoms): 10 s on 4 vCPUs (Intel Xeon).", "VASP, vdW-DF2 single point, 29 runs (10 atoms): from 30 s (80 k-points, light settings) to 4.6 min (150 k-points, spin-polarised, light settings) on 16 vCPUs, summing to 42 min.", "VASP, vdW-DF2 single point, 22 runs (20 atoms, spin-polarised, light settings): from 80 s (75 k-points) to 4.7 min (90 k-points) on 32 vCPUs, summing to 60 min.", "The learned potential PET-OMat, finite-difference Hessian to precondition DFT's relaxation, 17 runs: from 7 s (10 atoms) to 12 s (20 atoms) on 4 vCPUs (Intel Xeon), summing to 2.7 min.", "VASP, vdW-DF2 relaxation, 9 runs (10 atoms, spin-polarised): from 3.0 min (4×4×4 k-mesh, 3 steps) to 8.3 min (4×4×4 k-mesh, 4 steps) on 16 vCPUs, summing to 43 min.", "VASP, vdW-DF2 relaxation, 8 runs (20 atoms, spin-polarised): from 5.8 min (24 k-points, 4 steps) to 11 min (75 k-points, 3 steps) on 32 vCPUs, summing to 62 min.", "VASP, vdW-DF2 single point with band energies (10 atoms, 150 k-points, bands at 199 k-points, spin-polarised): 5.5 min on 16 vCPUs (Intel Xeon).", "Together these used 90 vCPU-hours."]}}